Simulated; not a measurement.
{"formula": "Pd6CuAl5", "space_group": "Immm", "property": "optical response and colour of a metal", "method": {"name": "r²SCAN", "program": "dft", "known_error": "In our tests on 21 metals, its reflectance near 633 nm missed the measured one by 4 percentage points in the median, but by 19 to 28 in copper, TiN and AuAl₂, and in an earlier test by 38 in VN."}, "notes": ["The spectrum is that of independent particles, without local fields or spin–orbit coupling. The free electrons' damping isn't calculated, but taken as 0.1 eV. The transitions between bands are smeared by 0.1 eV, and their lifetimes, which would smooth peaks and dips, are left out.", "A reflectance is a flat surface's at normal incidence, and the colour is that of its mirror reflection in daylight. They and ε are means over polarisations. The film is free-standing and has that mean ε, and the sunlight is AM1.5G. The sphere is far smaller than the wavelength, and a value for a range is a mean over photon energy. The dip is the lowest clear local minimum from 390 to 750 nm, and its place is only rough.", "The lowest plasmon is taken as the first energy at which ε₁ rises through zero with an ε₂ under 2, or under 5 if that zero is sharp. The strongest peak of energy loss can lie far higher. Over 8 eV ε₁ often grazes zero, so the plasmon can be many eV wide, and another zero could have counted. Its energy hasn't been tested against measurement."], "values": {"unscreened_plasma_energy_of_free_electrons_eV": 7.27, "least_unscreened_plasma_energy_over_polarisations_eV": 6.9, "polarisation_of_plasmon_and_onset": "none, as they are those of the mean ε", "lowest_plasmon_eV": 17.38, "interband_onset_eV": null, "reflectance_percent": {"450 nm": 31, "550 nm": 57, "633 nm": 76, "650 nm": 80}, "permittivity_at_633_nm": {"ε1": -7.9, "ε2": 3.9}, "dip_in_reflectance": {"wavelength_nm": 410, "reflectance_percent": 23}, "interband_ε2": {"0.5 eV": 42, "0.75 eV": 12, "1 eV": 5.2, "1.25 eV": 3.0, "1.5 eV": 2.2, "2 eV": 3.4, "3 eV": 4.2, "5 eV": 5.2}, "plasmonic_quality_−ε1/ε2_at_633_nm": 2.0, "colour_CIELAB": {"L*": 81, "a*": 4, "b*": 29, "C*": 29}, "sunlight_absorbed_by_an_opaque_piece_percent": 25, "daylight_through_a_10_nm_film_percent": 59, "width_of_hyperbolic_range_eV": 0.0, "absorption_of_a_small_sphere_in_water_um2_per_um3": {"400 to 700 nm": 39, "700 to 1350 nm": 1.6}, "mean_interband_ε2_from_800_to_2500_nm": 9.3}, "structure": {"cell": {"a": 4.283, "b": 6.102, "c": 12.865}, "sites": [["Pd", "4g", 0, 0.257, 0], ["Pd", "8l", 0, 0.2468, 0.3304], ["Cu", "2b", 0, 0.5, 0.5], ["Al", "2c", 0.5, 0.5, 0], ["Al", "4i", 0, 0, 0.1618], ["Al", "4j", 0.5, 0, 0.3331]], "relaxed_in": "r²SCAN", "starting_structure": "a calculated one from the Alexandria database"}, "ground_state": {"method": "r²SCAN", "program": "dft", "energy_above_hull_meV_per_atom": 23, "magnetic_order": "none"}, "notes_on_the_results": {"notes": ["The free electrons' plasma energy is 7.27 eV (7.3 along a, 7.6 along b and 6.9 along c). The mean ε₁ first rises through zero at 2.80 eV, but with an ε₂ of 4.3 that is too damped to count as a plasmon. With such a loss a zero counts only if its width is under a fifth of its energy, and this one's width is 1.09 eV. The lowest zero that is sharp, or has little loss, is the plasmon at 17.38 eV.", "Up to 8 eV, the mean ε₂ of the transitions between bands has local peaks of 8.8 at 3.8 eV and 6.2 at 5.7 eV. It is already over 1 at 0.3 eV, the lowest energy that is looked at, so no onset is given. A clear window, in which it stays under 1 just above the plasmon, is looked for only where the plasmon lies under 5 eV.", "Between 0.5 and 5 eV, a small sphere of it in water absorbs with its most prominent peak at 2.48 eV, where its cross-section for each volume is 56 μm² per μm³ and ε is −2.7 + 4.5i for the polarisation that absorbs most. The sphere's plasmon needs ε₁ near −3.5 and a small ε₂.", "From 4.32 eV to 4.62 eV, ε₁ is negative for one polarisation and positive for another. But to count as hyperbolic it has to be larger in size than ε₂ in both, and no such range is 0.05 eV wide. Within that stretch it comes nearest at 4.38 eV, where ε is −0.13 + 7.6i along a, −0.07 + 7.8i along b and 0.15 + 7.6i along c."]}, "run_times": {"this_property": ["r²SCAN single point with independent-particle optics (12 atoms, 360 k-points, 180-point k-mesh for the optics, 157 bands, k·p interpolation between the k-points): 3.3 min on 4 vCPUs (AMD EPYC)."]}}